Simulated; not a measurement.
{"material": "amorphous SiO₂/largely crystalline HfO₂ with an oxide layer of 50% Al and 50% Zr", "family": "dipole layers between amorphous silica and largely crystalline hafnia", "design": {"dopant": "Al", "codopant": "Zr", "share": 50}, "added_cations_1e14_per_cm2": {"Al": 3.63, "Zr": 3.63}, "method": "Learned potentials made this structure. NEP89 quenched the two films, and PET-MAD relaxed them, and then, with every mass set to 25 u, melted the middle of the stack at 5000 K, held it at 3200 K for 4.5 ps, cooled it to 1400 K in 9 ps and then to 100 K, and relaxed it. r²SCAN at 500 eV (PAW, Γ point, dipole correction) then relaxed it for up to 12 steps, towards 0.12 eV/Å. Atoms tagged 0 stayed where the potentials put them, and those tagged 2 moved as one body. The undoped stacks' and crystalline oxides' values were calculated beforehand in the DFT code, with the same PAW files. A threshold shift is the vacuum step of a blank, which is the same stack with a layer of HfO₂, less this stack's.", "check_against_measurements": "This method missed its check: for six elements, differences between mean shifts were 0.32 V off, where 0.25 was allowed and predicting no change gives 0.44. That supports a large change's direction, and not its size. The other quantities are unchecked. Measured with Al alone, in other stacks: +40 mV for each 10¹⁴/cm² (Suarez-Segovia et al., IEEE Electron Device Letters), and +0.12 V for 0.56 nm of its oxide (Zheng et al., IEEE Transactions on Electron Devices, 2022). No measured shift was compared for Zr.", "limits": "There is no silicon channel, gate metal or fixed charge, and the layer was put at the interface by hand. The potentials have no explicit long-range electrostatics. PET-MAD's energies favour large dipoles more than r²SCAN's do, so it probably exaggerates differences between layers. The slab's free faces can set its gap. The melt's height is fixed by an assumed volume for each oxide, which the added thickness mostly repeats.", "note": "This is one small glass. Its step scatters from glass to glass by 0.6 to 1.2 V, depending on the layer, so only the mean of many is a prediction. A state's shares are as the DFT code divides it among the atoms, and another division would give other shares.", "zero_of_the_shifts": "The blank only adds HfO₂ to HfO₂, which should shift nothing, yet its vacuum step lies 0.26 ± 0.05 V from that of the stack with no layer, for an unknown cause. So the zero of these shifts is unsure by about that much, and those from the blank were mostly more negative than the measured ones.", "threshold_shift_of_all_cells_V": {"mean": 0.092, "standard_error": 0.076, "cells": 128, "mean_from_the_stack_with_no_layer": 0.357}, "r2SCAN": {"vacuum_step_hafnia_less_silica_eV": -1.657, "slab_gap_eV": 4.438, "highest_filled_state_shares": {"Si": 0.02, "O": 0.96, "Hf": 0.01, "Al": 0.0, "Zr": 0.01}, "lowest_empty_state_shares": {"Si": 0.0, "O": 0.4, "Hf": 0.6, "Al": 0.0, "Zr": 0.0}, "threshold_shift_V": 1.036, "largest_force_left_eV_per_angstrom": 0.115, "dopants": {"Al": {"effective_coordination_number": 4.13, "oxygen_bond_angstrom": 1.795, "share_of_its_oxygens_on_Si": 0.46, "share_of_its_oxygens_on_Hf": 0.46}, "Zr": {"effective_coordination_number": 4.34, "oxygen_bond_angstrom": 2.002, "share_of_its_oxygens_on_Si": 0.65, "share_of_its_oxygens_on_Hf": 0.18}}, "Si_O_Si_bridges": 40, "oxygens_on_one_Si": 16, "O_O_bonds": 0}, "structure_from_the_learned_potentials": {"cell_angstrom": [10.5, 10.5, 29.0], "elements": "Si O O Si Si O O O O Si O O O Si O Si O Si O O O O Si O Si Si Si Si O O Si O O O Si Si Si Si O O O O Si O O O Si O O O O O O O O Si O O O O O O O O O Si O Si O Si O Si O O O Hf O O Hf O Hf Hf Hf O O Hf Hf O Hf O O O Hf O Hf O O O O O Hf Hf O O Hf O Hf O O O O O O Hf Hf O O Hf O O O O O Hf O Hf O O O Hf O Hf O O O Hf Hf O O Hf O O O O O Al O O Al O O O Zr O O Zr Al O Zr O O O Al O O Zr", "tags": "0111101011101010110111000111001100110100100001010011111111011110001000012122112121212112222112111121222122111121111221221211222222122112121121211111111111111111111111", "positions_angstrom": [[6.169, 8.598, 8.521], [2.619, 6.302, 11.764], [10.004, 3.267, 9.655], [0.106, 9.033, 11.397], [6.345, 4.051, 15.082], [3.147, 6.063, 6.761], [1.514, 3.758, 11.288], [7.966, 6.501, 6.018], [5.573, 8.002, 9.951], [10.242, 7.92, 14.158], [0.431, 0.087, 11.693], [3.481, 0.656, 8.181], [6.779, 3.266, 11.545], [1.668, 5.991, 7.452], [5.537, 3.988, 13.686], [1.436, 3.488, 6.152], [6.536, 0.284, 12.575], [1.544, 0.862, 12.586], [7.749, 8.847, 8.712], [2.69, 1.52, 11.63], [5.367, 1.075, 10.161], [1.45, 8.261, 10.978], [9.06, 3.06, 6.498], [9.16, 4.525, 7.142], [2.323, 1.757, 8.369], [0.003, 4.18, 10.908], [5.582, 4.235, 12.075], [1.578, 6.701, 10.557], [2.502, 4.258, 5.139], [5.231, 5.897, 5.361], [8.688, 7.786, 9.467], [9.546, 3.9, 12.191], [0.892, 1.212, 8.89], [1.892, 6.64, 8.931], [6.338, 7.242, 11.202], [8.87, 10.309, 14.826], [6.396, 6.218, 6.505], [6.27, 9.496, 13.477], [6.425, 4.864, 7.442], [9.197, 1.808, 7.531], [5.4, 3.725, 16.374], [5.918, 7.503, 7.361], [6.14, 3.351, 6.866], [2.119, 2.193, 6.816], [5.834, 2.175, 7.935], [2.968, 2.868, 9.345], [3.899, 4.96, 5.789], [6.257, 8.166, 12.547], [10.445, 3.09, 5.558], [4.702, 3.563, 6.116], [3.718, 7.074, 14.219], [0.198, 5.798, 10.672], [6.968, 5.504, 15.223], [8.734, 1.051, 9.981], [5.787, 5.78, 11.629], [2.868, 2.981, 10.96], [4.174, 3.731, 11.484], [9.738, 8.822, 10.073], [7.493, 2.953, 5.983], [2.402, 4.826, 13.812], [7.858, 7.032, 10.65], [9.804, 8.344, 12.634], [0.868, 2.056, 13.496], [9.209, 6.753, 8.349], [0.376, 6.528, 6.531], [5.028, 0.92, 8.6], [8.905, 0.935, 13.687], [9.854, 1.72, 9.014], [5.696, 10.062, 8.1], [9.309, 6.097, 6.901], [1.32, 4.409, 7.512], [2.5, 6.393, 13.424], [7.436, 10.111, 22.043], [9.12, 6.132, 19.959], [2.182, 2.375, 23.809], [5.686, 3.747, 22.333], [7.452, 0.348, 18.417], [1.15, 7.161, 13.972], [3.938, 6.33, 23.436], [2.116, 8.697, 20.161], [2.185, 3.745, 22.336], [5.517, 10.066, 18.343], [9.185, 8.997, 22.336], [5.904, 8.76, 20.037], [5.688, 5.185, 23.859], [7.452, 1.924, 19.801], [0.426, 7.283, 19.712], [7.434, 7.585, 21.852], [0.438, 6.332, 23.436], [0.433, 7.584, 21.851], [9.185, 7.626, 23.809], [5.777, 6.192, 19.862], [2.16, 9.809, 18.379], [5.687, 10.435, 23.859], [2.067, 4.666, 18.477], [0.343, 3.338, 18.333], [2.206, 3.402, 20.173], [9.059, 3.447, 20.214], [2.182, 7.625, 23.811], [0.509, 0.583, 18.12], [2.185, 8.996, 22.337], [7.437, 6.332, 23.435], [3.93, 7.584, 21.853], [5.678, 7.954, 16.328], [0.436, 1.082, 23.434], [0.435, 10.11, 22.045], [0.473, 1.942, 19.733], [2.159, 6.191, 19.952], [0.469, 8.58, 18.159], [4.028, 3.17, 18.272], [0.432, 2.333, 21.849], [3.77, 0.714, 18.029], [0.355, 5.81, 18.201], [9.221, 4.612, 18.577], [7.478, 7.343, 19.675], [9.185, 10.435, 23.859], [3.929, 2.333, 21.85], [5.604, 4.656, 18.447], [0.437, 4.861, 22.046], [2.186, 10.434, 23.86], [2.177, 0.795, 19.97], [5.683, 2.377, 23.805], [7.695, 2.977, 18.013], [3.944, 7.225, 19.748], [2.188, 5.184, 23.861], [3.936, 1.083, 23.434], [9.183, 2.377, 23.805], [3.936, 4.86, 22.046], [5.683, 7.626, 23.807], [9.186, 3.747, 22.333], [9.252, 0.889, 19.964], [7.436, 1.083, 23.432], [3.935, 10.109, 22.046], [9.191, 8.726, 20.154], [5.566, 0.911, 19.893], [5.685, 8.997, 22.335], [3.813, 1.946, 19.829], [7.431, 2.336, 21.849], [5.829, 3.484, 20.113], [9.319, 9.932, 18.429], [9.187, 5.185, 23.859], [3.934, 5.745, 18.268], [7.436, 4.862, 22.043], [9.172, 7.087, 15.027], [7.535, 2.88, 15.165], [3.325, 0.077, 14.86], [10.204, 9.392, 14.927], [7.981, 8.305, 17.888], [4.389, 2.165, 16.791], [5.814, 1.072, 16.703], [7.452, 5.718, 17.919], [2.272, 10.335, 13.547], [9.394, 2.87, 13.87], [3.949, 8.674, 18.405], [8.722, 0.529, 16.291], [7.5, 7.156, 16.168], [4.221, 8.226, 15.402], [7.516, 9.344, 14.586], [7.065, 1.392, 11.05], [10.392, 3.654, 15.306], [2.373, 4.224, 16.603], [3.03, 9.378, 16.122], [7.454, 1.743, 16.68], [3.319, 1.776, 15.407], [4.869, 9.656, 14.333], [1.862, 3.399, 14.967]]}, "structure_after_r2SCAN": {"cell_angstrom": [10.5, 10.5, 29.0], "elements": "Si O O Si Si O O O O Si O O O Si O Si O Si O O O O Si O Si Si Si Si O O Si O O O Si Si Si Si O O O O Si O O O Si O O O O O O O O Si O O O O O O O O O Si O Si O Si O Si O O O Hf O O Hf O Hf Hf Hf O O Hf Hf O Hf O O O Hf O Hf O O O O O Hf Hf O O Hf O Hf O O O O O O Hf Hf O O Hf O O O O O Hf O Hf O O O Hf O Hf O O O Hf Hf O O Hf O O O O O Al O O Al O O O Zr O O Zr Al O Zr O O O Al O O Zr", "tags": "0111101011101010110111000111001100110100100001010011111111011110001000012122112121212112222112111121222122111121111221221211222222122112121121211111111111111111111111", "positions_angstrom": [[6.169, 8.598, 8.521], [2.81, 6.232, 11.658], [10.017, 3.26, 9.657], [0.251, 9.018, 11.298], [6.616, 3.907, 14.869], [3.147, 6.063, 6.761], [1.594, 3.662, 11.258], [7.966, 6.501, 6.018], [5.623, 7.983, 9.96], [10.475, 7.796, 13.998], [0.646, 0.053, 11.59], [3.481, 0.656, 8.181], [6.899, 3.296, 11.282], [1.668, 5.991, 7.452], [5.747, 3.808, 13.518], [1.436, 3.488, 6.152], [6.684, 0.305, 12.595], [1.802, 0.755, 12.485], [7.749, 8.847, 8.712], [2.904, 1.478, 11.536], [5.392, 1.048, 10.162], [1.584, 8.209, 10.951], [9.06, 3.06, 6.498], [9.16, 4.525, 7.142], [2.323, 1.757, 8.369], [0.092, 4.133, 10.903], [5.72, 4.203, 11.931], [1.68, 6.649, 10.55], [2.502, 4.258, 5.139], [5.231, 5.897, 5.361], [8.741, 7.821, 9.441], [9.674, 3.827, 12.209], [0.892, 1.212, 8.89], [1.892, 6.64, 8.931], [6.44, 7.232, 11.178], [9.174, 10.202, 14.657], [6.396, 6.218, 6.505], [6.495, 9.469, 13.444], [6.425, 4.864, 7.442], [9.197, 1.808, 7.531], [5.776, 3.492, 16.194], [5.918, 7.503, 7.361], [6.14, 3.351, 6.866], [2.119, 2.193, 6.816], [5.834, 2.175, 7.935], [3.014, 2.894, 9.282], [3.899, 4.96, 5.789], [6.427, 8.15, 12.519], [10.445, 3.09, 5.558], [4.702, 3.563, 6.116], [3.952, 6.934, 14.132], [0.303, 5.75, 10.719], [7.14, 5.396, 15.016], [8.781, 0.992, 9.977], [5.893, 5.774, 11.607], [2.982, 2.963, 10.9], [4.287, 3.739, 11.38], [9.86, 8.827, 9.982], [7.493, 2.953, 5.983], [2.602, 4.7, 13.667], [7.961, 7.06, 10.644], [9.962, 8.315, 12.533], [1.167, 1.925, 13.448], [9.209, 6.753, 8.349], [0.376, 6.528, 6.531], [5.028, 0.92, 8.6], [9.21, 0.784, 13.478], [9.854, 1.72, 9.014], [5.696, 10.062, 8.1], [9.309, 6.097, 6.901], [1.32, 4.409, 7.512], [2.73, 6.272, 13.316], [7.965, 9.824, 21.816], [9.626, 5.862, 19.715], [2.711, 2.089, 23.582], [6.215, 3.46, 22.107], [7.932, 0.072, 18.229], [1.381, 7.059, 13.809], [4.467, 6.044, 23.209], [2.628, 8.416, 19.937], [2.715, 3.459, 22.109], [6.011, 9.812, 18.102], [9.714, 8.711, 22.109], [6.39, 8.479, 19.819], [6.218, 4.899, 23.633], [7.938, 1.651, 19.577], [0.944, 7.02, 19.493], [7.963, 7.299, 21.625], [0.967, 6.046, 23.209], [0.962, 7.298, 21.625], [9.715, 7.34, 23.582], [6.311, 5.914, 19.669], [2.626, 9.55, 18.145], [6.217, 10.149, 23.632], [2.618, 4.431, 18.307], [0.895, 3.093, 18.098], [2.709, 3.126, 19.98], [9.601, 3.177, 19.96], [2.712, 7.339, 23.584], [0.979, 0.338, 17.887], [2.714, 8.71, 22.111], [7.967, 6.045, 23.208], [4.46, 7.298, 21.626], [6.026, 7.867, 16.196], [0.965, 0.796, 23.207], [0.965, 9.823, 21.819], [0.965, 1.694, 19.502], [2.69, 5.93, 19.754], [0.942, 8.323, 17.955], [4.461, 2.938, 18.091], [0.961, 2.047, 21.623], [4.248, 0.466, 17.804], [0.887, 5.564, 18.0], [9.755, 4.368, 18.327], [7.989, 7.078, 19.461], [9.715, 10.149, 23.633], [4.458, 2.047, 21.623], [6.128, 4.394, 18.26], [0.967, 4.575, 21.82], [2.716, 10.148, 23.633], [2.653, 0.522, 19.752], [6.212, 2.09, 23.578], [8.125, 2.775, 17.81], [4.477, 6.985, 19.53], [2.718, 4.897, 23.634], [4.465, 0.796, 23.207], [9.712, 2.09, 23.578], [4.465, 4.574, 21.819], [6.213, 7.34, 23.581], [9.715, 3.461, 22.107], [9.75, 0.628, 19.749], [7.966, 0.797, 23.206], [4.464, 9.823, 21.819], [9.698, 8.456, 19.934], [6.049, 0.647, 19.667], [6.214, 8.711, 22.108], [4.286, 1.66, 19.617], [7.96, 2.05, 21.622], [6.344, 3.21, 19.904], [9.8, 9.688, 18.233], [9.716, 4.899, 23.633], [4.48, 5.515, 18.077], [7.966, 4.576, 21.817], [9.421, 6.894, 14.807], [7.857, 2.787, 14.944], [3.54, -0.094, 14.755], [10.457, 9.221, 14.841], [8.434, 8.079, 17.676], [4.8, 1.925, 16.614], [6.263, 0.887, 16.512], [7.936, 5.485, 17.679], [2.527, 10.19, 13.409], [9.734, 2.707, 13.811], [4.432, 8.44, 18.191], [9.14, 0.513, 16.071], [7.818, 6.975, 15.99], [4.523, 8.066, 15.307], [7.784, 9.286, 14.49], [7.116, 1.374, 11.004], [10.721, 3.523, 15.281], [2.891, 4.186, 16.394], [3.262, 9.174, 16.005], [7.839, 1.653, 16.432], [3.616, 1.594, 15.312], [5.101, 9.548, 14.305], [2.182, 3.281, 14.901]]}, "run_times": ["melt and quench of 2 cells with the learned potential PET-MAD, 64 runs (166 atoms): 2,160 to 4,729 s each on 4 vCPUs (Intel Xeon).", "r²SCAN relaxation, 128 runs (166 atoms): 83 to 837 s each on 16 vCPUs (AMD EPYC, Intel Xeon).", "HSE06 single point, 4 runs (166 atoms): 379 to 714 s each on 16 vCPUs (AMD EPYC, Intel Xeon)."]}